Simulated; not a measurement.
{"formula": "Hf3Pd2Pt", "space_group": "P2_1/m", "property": "electric field gradients and quadrupole couplings", "method": {"name": "r²SCAN", "program": "our DFT code", "known_error": "These runs use's own PAW data, which differ from the ground state's."}, "notes": ["The gradients are for atoms at rest. Vzz is the tensor's principal value of largest size. A coupling is the size of eQVzz/h, for the isotope's tabulated quadrupole moment Q (Stone, IAEA, INDC(NDS)-0833, 2021). A site's number counts its element's sites in the structure's order.", "Spin–orbit coupling is left out, which can move the gradients at and beside Hf and Pt. In our tests it moved some heavy elements' by next to nothing, and Bi's in Bi₂Se₃ by over half.", "We haven't compared a gradient at Pt with measurement, so the known error doesn't cover it."], "caution": "Some of these results are doubtful; see the notes after them.", "structure": {"cell": {"a": 5.379, "b": 4.389, "c": 9.466, "beta": 95.41}, "sites": [["Hf", "2e", 0.1008, 0.25, 0.2832], ["Hf", "2e", 0.236, 0.25, 0.9541], ["Hf", "2e", 0.3769, 0.25, 0.6186], ["Pd", "2e", 0.5996, 0.25, 0.1997], ["Pd", "2e", 0.8484, 0.25, 0.5282], ["Pt", "2e", 0.7349, 0.25, 0.8615]], "relaxed_in": "r²SCAN", "starting_structure": "a guess, made by putting other elements into another crystal's structure, and relaxing or resizing it with learned potentials"}, "values": {"sites": {"Hf1": {"Vzz_1e21_V_per_m2": 15.8, "asymmetry": 0.82, "isotope": "177Hf", "quadrupole_coupling_size_MHz": 1287, "highest_NQR_line_MHz": 256}, "Hf2": {"Vzz_1e21_V_per_m2": -6.08, "asymmetry": 0.68, "isotope": "177Hf", "quadrupole_coupling_size_MHz": 495, "highest_NQR_line_MHz": 101}, "Hf3": {"Vzz_1e21_V_per_m2": 18.6, "asymmetry": 0.72, "isotope": "177Hf", "quadrupole_coupling_size_MHz": 1517, "highest_NQR_line_MHz": 307}, "Pd1": {"Vzz_1e21_V_per_m2": 10.5, "asymmetry": 0.15, "isotope": "105Pd", "quadrupole_coupling_size_MHz": 168, "highest_NQR_line_MHz": 50.0}, "Pd2": {"Vzz_1e21_V_per_m2": 8.99, "asymmetry": 0.65, "isotope": "105Pd", "quadrupole_coupling_size_MHz": 143, "highest_NQR_line_MHz": 40.2}, "Pt": {"Vzz_1e21_V_per_m2": 29.7, "asymmetry": 0.1, "Vzz_axis": "at 87° to its shortest bond (to Hf)"}}}, "ground_state": {"method": "r²SCAN", "program": "our DFT code", "energy_above_hull_meV_per_atom": 5, "magnetic_order": "none"}, "notes_on_the_results": {"notes": ["By Löwdin's projections in our DFT code, Pt's d orbitals hold 8.84 electrons, and dxy + dx²−y² − (dxz + dyz)/2 − dz² is −0.05, with z along the axis of Vzz. These counts move charge from anions to cations, so they compare only between sites with like neighbours, and to about 0.03 electron. A positive imbalance makes Vzz more positive, but uneven p orbitals, which aren't counted, often outweigh it.", "The gradient at Pd1, Pd2 and Pt is what is left of large parts that cancel. In our repeats of gradients over 0.3 × 10²¹ V/m² that passed our other checks, our DFT code's and VASP's sizes differed by over a quarter at 3 of 36 sites of Pd.", "At Hf1, Hf2, Hf3, Pd1 and Pd2, a coarser mesh of k-points may change the gradient by up to a quarter, or by 0.04 × 10²¹ V/m² where it is small.", "Where the asymmetry is near 1, Vzz's sign and axis say little."]}, "run_times": {"this_property": ["Our DFT code, r²SCAN single point with electric field gradients (12 atoms, 864 k-points): 29 s on 16 vCPUs (Intel Xeon).", "Our DFT code, r²SCAN single point with electric field gradients on a coarser k-mesh as a check (12 atoms, 392 k-points): 2.4 min on 4 vCPUs (Intel Xeon).", "Our DFT code, r²SCAN single point (12 atoms, 392 k-points): 31 s on 16 vCPUs (AMD EPYC).", "Together these used 26 vCPU-minutes."]}}